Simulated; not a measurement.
{"formula": "BaAu2Zn2", "space_group": "I4/mmm", "property": "electric field gradients and quadrupole couplings", "method": {"name": "r²SCAN", "program": "dft", "known_error": "These runs use's own PAW data, which differ from the ground state's."}, "notes": ["The gradients are for atoms at rest. Vzz is the tensor's principal value of largest size. A coupling is the size of eQVzz/h, for the isotope's tabulated quadrupole moment Q (Stone, IAEA, INDC(NDS)-0833, 2021).", "Spin–orbit coupling is left out, which can move the gradients at and beside Au. In our tests it moved some heavy elements' by next to nothing, and Bi's in Bi₂Se₃ by over half."], "caution": "Some of these results are doubtful; see the notes after them.", "values": {"sites": {"Ba": {"Vzz_1e21_V_per_m2": 2.59, "asymmetry": 0.0, "isotope": "137Ba", "quadrupole_coupling_size_MHz": 14.8, "highest_NQR_line_MHz": 7.39}, "Au": {"Vzz_1e21_V_per_m2": -9.98, "asymmetry": 0.0, "Vzz_axis": "along c (towards a neighbouring Au)", "isotope": "197Au", "quadrupole_coupling_size_MHz": 132, "highest_NQR_line_MHz": 66.0}, "Zn": {"Vzz_1e21_V_per_m2": 0.41, "asymmetry": 0.0, "isotope": "67Zn", "quadrupole_coupling_size_MHz": 1.22, "highest_NQR_line_MHz": 0.365}}}, "structure": {"cell": {"a": 4.463, "c": 11.475}, "sites": [["Ba", "2a", 0, 0, 0], ["Au", "4e", 0, 0, 0.3723], ["Zn", "4d", 0, 0.5, 0.25]], "relaxed_in": "r²SCAN", "starting_structure": "a calculated one from the Open Quantum Materials Database"}, "ground_state": {"method": "r²SCAN", "program": "dft", "energy_above_hull_meV_per_atom": 13, "magnetic_order": "none"}, "notes_on_the_results": {"notes": ["By Löwdin's projections in the DFT code, Au's d orbitals hold 9.76 electrons, and dxy + dx²−y² − (dxz + dyz)/2 − dz² is −0.02, with z along the axis of Vzz. These counts move charge from anions to cations, so they compare only between sites with like neighbours, and to about 0.03 electron. A positive imbalance makes Vzz more positive, but uneven p orbitals, which aren't counted, often outweigh it.", "The gradient at Au is less sure than the known error says. Those of linear gold(I) were 11 to 38% too small, and those of square-planar gold(III) up to 1.9 mm/s off, most of all where the measured one is near zero.", "At Ba and Zn, a coarser mesh of k-points may change the gradient by up to a quarter, or by 0.04 × 10²¹ V/m² where it is small."]}, "run_times": {"this_property": ["r²SCAN single point with electric field gradients (5 atoms, 3,888 k-points): 51 s on 4 vCPUs (Intel Xeon).", "r²SCAN single point with electric field gradients on a coarser k-mesh as a check (5 atoms, 1,600 k-points): 19 s on 4 vCPUs (Intel Xeon).", "r²SCAN single point (5 atoms, 864 k-points): 18 s on 4 vCPUs (AMD EPYC).", "Together these used 5.9 vCPU-minutes."]}}